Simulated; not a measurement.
{"formula": "Ca2P2O7", "space_group": "P2_1/c", "property": "Seebeck coefficient against doping and temperature", "of": {"carriers": "electrons"}, "method": {"name": "Boltzmann equation at a constant relaxation time, on HSE06's bands with spin–orbit coupling, as our own script fitted them to its levels and r²SCAN's", "program": "The DFT code and BoltzTraP2 26.3.1", "known_error": "In our only tests with gaps over 1 eV in r²SCAN, on three oxides and TiCoSb, whose gaps reach 2.2 eV, it fell short of all 14 measured coefficients, typically by a third. Our checks add no k-points between the lines that a note describes, so a value can occasionally be off by several times what they show, above all where many bands cross near an edge, as in a supercell."}, "notes": ["Each mass is that of one parabolic band with as many electrons and the same conductivity or Seebeck coefficient.", "The values without an axis are for grains of all orientations side by side. In so low a symmetry the axes are the conductivity's principal ones, which are found anew at each doping and temperature.", "While one sign of carrier conducts, the coefficient depends on how the relaxation time changes with energy, and not on its length. The second set of values has scattering in proportion to the density of states, which in doped crystals missed measurements by more, nearly always falling short, and sometimes had the wrong sign.", "The highest power factor is sought among the dopings of 10¹⁷ to 10²¹ per cm³ that give the coefficient the carriers' own sign, and leave the Fermi level within 0.5 eV of the gap.", "Doping only moves the Fermi level in the static crystal's bands, which is crude at 10²¹ per cm³. Phonon drag and polarons are left out, and whether the crystal can be so doped or so heated isn't calculated.", "The remaining notes are on the crystal's structure and ground state.", "A real form can lie above another if it is made at high pressure or temperature. DFT can also misrank two forms, as r²SCAN puts rutile above anatase, and hcp Co above bcc.", "The gap in r²SCAN is typically 20 to 30% too narrow, by our tests."], "caution": "Some of these results are doubtful; see the notes after them.", "structure": {"cell": {"a": 5.332, "b": 8.487, "c": 13.751, "beta": 112.95}, "sites": [["Ca", "4e", 0.0204, 0.1859, 0.2643], ["Ca", "4e", 0.3514, 0.1123, 0.5904], ["P", "4e", 0.2996, 0.7353, 0.027], ["P", "4e", 0.4062, 0.5119, 0.6807], ["O", "4e", 0.0746, 0.6579, 0.0522], ["O", "4e", 0.2471, 0.7411, 0.911], ["O", "4e", 0.2503, 0.5994, 0.7358], ["O", "4e", 0.2874, 0.0313, 0.7571], ["O", "4e", 0.3104, 0.1567, 0.163], ["O", "4e", 0.3336, 0.5855, 0.5653], ["O", "4e", 0.432, 0.1456, 0.4153]], "relaxed_in": "r²SCAN", "starting_structure": "a calculated one from the Materials Project"}, "values": {"net_doping_per_cm3": [1e+18, 1e+19, 1e+20, 1e+21], "seebeck_coefficient_microvolt_per_K": {"300 K": [-406, -215, -70, null], "600 K": [-496, -300, -125, null], "900 K": [-549, -352, -167, null]}, "seebeck_coefficient_with_scattering_by_density_of_states_microvolt_per_K": {"300 K": [-362, -175, -47, null], "600 K": [-449, -255, -89, null], "900 K": [-500, -304, -124, null]}, "seebeck_coefficient_by_axis_microvolt_per_K": {"best conducting": {"300 K": [-406, -215, -70, null], "600 K": [-496, -300, -124, null], "900 K": [-549, -352, -168, null]}, "second": {"300 K": [-406, -214, -70, null], "600 K": [-496, -300, -126, null], "900 K": [-549, -352, -168, null]}, "third": {"300 K": [-406, -215, -70, null], "600 K": [-496, -300, -125, null], "900 K": [-548, -351, -166, null]}}, "conductivity_over_relaxation_time_1e18_per_ohm_m_s": {"300 K": [0.055, 0.55, 5.3, null], "600 K": [0.053, 0.53, 5.2, null], "900 K": [0.052, 0.52, 5.0, null]}, "conductivity_over_relaxation_time_by_axis_1e18_per_ohm_m_s": {"best conducting": {"300 K": [0.056, 0.56, 5.4, null], "600 K": [0.054, 0.54, 5.3, null], "900 K": [0.053, 0.53, 5.1, null]}, "second": {"300 K": [0.056, 0.55, 5.3, null], "600 K": [0.054, 0.54, 5.3, null], "900 K": [0.053, 0.53, 5.1, null]}, "third": {"300 K": [0.053, 0.53, 5.1, null], "600 K": [0.052, 0.51, 5.0, null], "900 K": [0.05, 0.5, 4.8, null]}}, "fermi_level_above_the_conduction_band_bottom_eV": {"300 K": [-0.06, 0.01, 0.15, null], "600 K": [-0.17, -0.04, 0.13, null], "900 K": [-0.3, -0.12, 0.11, null]}, "conductivity_mass_in_electron_masses": {"300 K": [0.51, 0.52, 0.54, null], "600 K": [0.53, 0.53, 0.54, null], "900 K": [0.54, 0.55, 0.56, null]}, "seebeck_mass_in_electron_masses": {"300 K": [0.51, 0.51, 0.52, null], "600 K": [0.51, 0.51, 0.51, null], "900 K": [0.51, 0.51, 0.51, null]}, "highest_power_factor_over_relaxation_time_1e10_W_per_m_K2_s": {"300 K": 3.0, "600 K": 8.1, "900 K": 14}, "doping_at_that_power_factor_per_cm3": {"300 K": 3e+19, "600 K": 8e+19, "900 K": 2e+20}, "seebeck_coefficient_at_that_power_factor_microvolt_per_K": {"300 K": -132, "600 K": -138, "900 K": -138}, "gap_of_these_bands_eV": 7.44}, "ground_state": {"method": "r²SCAN", "program": "dft", "energy_above_hull_meV_per_atom": 6, "magnetic_order": "none"}, "notes_on_the_results": {"notes": ["The bands are r²SCAN's, corrected by a fit to HSE06's own levels at 34 k-points. Near the edges the fit misses a point that is left out of it by about 2 meV, on average.", "The bands have a gap of 7.44 eV, against a gap of 6.32 eV in r²SCAN with spin–orbit coupling.", "The sums count the calculated bands' states within 1.2 eV of the band edges, with BoltzTraP2's limit on the Fermi function's argument (fd._FD_XMAX) set to 60. For the second set, our script finds the mean squared velocity at each energy in bins of 0.005 meV, on up to eight randomly shifted k-meshes.", "BoltzTraP2 interpolated the bands from 982 k-points that symmetry leaves distinct, and misses further points near the edges by about 1 meV. The crystal's lattice planes lie up to 12.7 Å apart, so each k-point near a band edge was put on a line of 16 across the zone, at right angles to those planes. As a check, the sums were repeated with lines of half as many, and with a Fourier series that is smoother from one line to the next, each time with other random shifts. That changes the given tables of Seebeck coefficients and conductivities by 4% or less, with a coefficient's size taken as at least 86 μV/K and at most 500.", "A null Seebeck coefficient at one doping is where the Fermi level would lie over 0.5 eV beyond the gap, which wasn't calculated.", "The remaining notes are on the crystal's structure and ground state.", "The crystal lies 6 meV per atom above another structure of this formula, in space group P4_1."]}, "run_times": {"this_property": ["r²SCAN+SOC single point with band energies, 5 runs (44 atoms, 24 k-points): from 46 s (bands at 4 k-points) to 2.2 min (bands at 46 k-points) on 16 vCPUs (Intel Xeon), summing to 8.9 min.", "Gaussian-process model of a hybrid's correction to the bands, 3 runs: 1 s each on 4 vCPUs (AMD EPYC), summing to 3 s.", "HSE06+SOC single point with band energies, 5 runs (44 atoms, 6 k-points, bands at 6 k-points, light settings): 3.6 to 4.7 min each on 32 vCPUs (Intel Xeon), summing to 21 min.", "r²SCAN+SOC single point with band energies, 17 runs (44 atoms, 24 k-points): from 1.9 min to 23 min (both of those: bands at 52 k-points) on 16 vCPUs (Intel Xeon), summing to 96 min.", "BoltzTraP2, band interpolation and Boltzmann transport, 3 runs (44 atoms, 28 bands): from 50 s (494 irreducible k-points) to 74 s (982 irreducible k-points) on 4 vCPUs (Intel Xeon), summing to 3.1 min.", "Together these used 39 vCPU-hours."]}}